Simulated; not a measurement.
{"formula": "Y7ScO12", "space_group": "C2/c", "property": "band gap", "method": {"name": "HSE06, without phonons or spin–orbit coupling, but for the values that name the coupling", "program": "dft"}, "notes": ["Coordinates of k are in the reciprocal axes of the conventional cell."], "values": {"band_gap_eV": 5.54, "gap_type": "direct", "valence_top_at": "Γ", "conduction_bottom_at": "Γ", "least_direct_gap_eV": 5.54, "band_gap_with_spin_orbit_eV": 5.54}, "structure": {"cell": {"a": 14.833, "b": 10.518, "c": 10.51, "beta": 134.84}, "sites": [["Y", "4a", 0, 0, 0], ["Y", "4e", 0, 0.2203, 0.25], ["Y", "4e", 0, 0.7117, 0.25], ["Y", "8f", 0.216, 0.2514, 0.7176], ["Y", "8f", 0.2461, 0.4981, 0.5302], ["Sc", "4b", 0, 0.5, 0], ["O", "8f", 0.0903, 0.3738, 0.4571], ["O", "8f", 0.1003, 0.1314, 0.7436], ["O", "8f", 0.1262, 0.364, 0.0338], ["O", "8f", 0.1314, 0.1403, 0.2296], ["O", "8f", 0.1356, 0.41, 0.7628], ["O", "8f", 0.1408, 0.1008, 0.5104]], "relaxed_in": "r²SCAN", "starting_structure": "an ordered model of a disordered alloy, made by putting other elements into a structure from the Materials Project or the Crystallography Open Database and relaxing it with the learned potential PET-OMat"}, "ground_state": {"method": "r²SCAN", "program": "dft", "energy_above_hull_meV_per_atom": 14, "band_gap_eV": 4.53, "magnetic_order": "none"}, "notes_on_the_results": {"notes": ["The valence bands are as high at a point near k = (0.48, 0, −0.07), to within 0.01 eV.", "Spin–orbit coupling doesn't change the gap in r²SCAN on this structure, and so is taken not to change HSE06's."], "on_the_method": {"known_error": "In our tests on crystals other than halides to which it gave 4 to 6 eV, HSE06 missed 14 measured band gaps by 0.4 eV on average, nearly always too narrow, and 28 edges of absorption by as much, either way."}}, "run_times": {"this_property": ["HSE06 single point with band energies (40 atoms, 2×2×2 k-mesh, bands at 3 k-points): 40 s on 16 vCPUs (AMD EPYC).", "r²SCAN+SOC single point with band energies (40 atoms, 24 k-points, with a search for the band edges over many further k-points): 44 s on 16 vCPUs (AMD EPYC).", "Together these used 22 vCPU-minutes.", "Of these, the runs added for a study of the band edges with spin–orbit coupling (methods run: r²SCAN+SOC) used 12 vCPU-minutes.", "A calculation may also rest on runs that weren't added for it."]}}